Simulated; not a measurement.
{"formula": "Pb2Ac2O7", "space_group": "Fd-3m", "property": "orbital make-up of the electronic states", "method": {"name": "r²SCAN, with Löwdin's projections of the states", "program": "our DFT code", "known_error": "In our tests on 61 crystals, our DFT code and VASP agreed within 0.05 eV on a centre and 1 point on a share nine times in ten, but another choice of orbitals often changes a share by 10 to 60% of itself, and typically moves a centre by 0.1 eV, or by 0.3 for an early metal's d and 0.7 for a metal's p."}, "notes": ["Our DFT code projects the states on free atoms' orbitals, made orthogonal by Löwdin's method, and our own script averages over energy, so counts and shares are approximate.", "A shell's centre is the mean energy of the middle 80% of its filled states, over all its element's atoms, and its marks are the means around their 10% and 90% points. Its count includes its share of the bonds, so a formally empty shell has one too.", "What a shell has below the lowest energy that is counted, as in the 2s bands of N, O and F, is left out, so its count can be short.", "Energies are from the valence-band top, and states are counted down to −12 eV, or −17 for Pb 6s. A shell may have gaps between its marks, so its centre is a mean and needn't be a level. Weight in a distant band can pull a mark far out, and the centre too.", "The shares of the highest filled and the lowest empty state are means over any states that are degenerate with them. Those within 0.3 eV can differ, since a flatter band nearby can outweigh that state.", "The rest of the states lies in shells that aren't named, such as most elements' outer s, or in no orbital, as between the atoms. Most metals' empty p shells aren't projected on, so their neighbours' counts and shares take in part of that weight.", "The d shell of Ac is wide enough to take in part of the neighbours' states, so its weight in the filled states can be too high.", "The f shell of Ac is empty in the free atom, so its count is mixed in from other states, and its weight in the filled states depends much on the projection.", "These states are calculated without spin–orbit coupling, which would split Pb 6p.", "The remaining notes are on the crystal's structure and ground state.", "The gap in r²SCAN is typically 20 to 30% too narrow, by our tests."], "structure": {"origin_choice": 2, "cell": {"a": 11.219}, "sites": [["Pb", "16c", 0, 0, 0], ["Ac", "16d", 0.5, 0.5, 0.5], ["O", "8b", 0.375, 0.375, 0.375], ["O", "48f", 0.3346, 0.125, 0.125]], "relaxed_in": "r²SCAN", "starting_structure": "a calculated one from the Alexandria database"}, "values": {"filled_shells": {"Pb 6s": {"electrons_per_atom": 1.0, "centre_eV": -6.6, "lower_mark_eV": -7.7, "upper_mark_eV": -4.8}, "Pb 6p": {"electrons_per_atom": 0.9, "centre_eV": -2.97, "lower_mark_eV": -4.0, "upper_mark_eV": -1.7}, "Ac 6d": {"electrons_per_atom": 1.0, "centre_eV": -2.06, "lower_mark_eV": -3.7, "upper_mark_eV": -0.9}, "Ac 5f": {"electrons_per_atom": 0.4, "centre_eV": -1.69, "lower_mark_eV": -5.5, "upper_mark_eV": -0.7}, "O 2p": {"electrons_per_atom": 4.8, "centre_eV": -1.64, "lower_mark_eV": -4.1, "upper_mark_eV": -0.6}}, "shares_within_0.3_eV_of_the_valence_band_top_percent": {"O 2p": 95, "the rest": 4}, "shares_within_0.3_eV_of_the_conduction_band_bottom_percent": {"O 2p": 43, "Pb 6s": 28, "Ac 6d": 1, "the rest": 27}, "shares_of_the_highest_filled_state_percent": {"O 2p": 96, "the rest": 4}, "shares_of_the_lowest_empty_state_percent": {"O 2p": 39, "Pb 6s": 28, "Ac 6d": 1, "the rest": 31}}, "ground_state": {"method": "r²SCAN", "program": "our DFT code", "energy_above_hull_meV_per_atom": 0, "magnetic_order": "none"}, "run_times": {"this_property": ["Our DFT code, r²SCAN single point with density of states (22 atoms, 4×4×4 k-mesh, 9×9×9 k-mesh for the density of states): 30 s on 16 vCPUs (Intel Xeon)."]}}